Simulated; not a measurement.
{"series": "A molecule breaks one of a surface atom's bonds (the proton's relay: none; the surface: amorphous SiO₂ with 4.1 F per nm²; the site: 1; the bond: to *O (a back bond); the atom's end groups: F; the atom's bonds to the solid: 3)", "what_changes": "the etchant", "about": "These values are gathered from the members' own records, and the series may have further members that aren't given here. A pair of members is compared in the methods that have both. The methods disagree on it if two put it in opposite orders, each by more than any stated margin, and it's otherwise too close to tell if one is within that margin. Signs are counted likewise. A percentage is null where the mean size is within the margin. Agreement between methods doesn't show that they're right.", "quantities": [{"quantity": "the barrier from the lowest earlier minimum on the surface to the saddle, in eV", "methods_and_checks": ["Plane-wave PAW DFT on slabs in VASP 6.6.1, with no zero-point terms. A learned potential proposed the structures, r²SCAN+rVV10 converged them, and any other method is a single point on those. Where 17 saddles from the same search were set against experiments, mostly for small molecules on silicon and metals, r²SCAN+rVV10's energy from the gas was off by 0.38 eV on average (70% of their mean size), and too low in 16. Against seven measured activation energies of eliminations from silanes, halodisilanes and germanes in the gas, r²SCAN+rVV10 with zero-point terms was off by 0.18 eV on average (8%), and missed our mark on the changes between like reactions (0.28 eV off, or about 100% of their mean size). On those molecules ωB97M-V (7%) and CCSD(T) (5%) met our marks. The highest step of one atom's removal didn't predict the measured activation energies of eight whole etches of Si and SiO₂, and missed our mark. Three of those, all by halogens or their atoms, had a stage for which no path to a stable product was found, and the other five were off by 0.8 eV on average (about 80%). These checks, and any counts of repeated searches, are from calculations in our DFT code, another code. The quickest 26 of 28 steps that were searched afresh in both codes had the same sort of outcome, though in one a search found only a part of the path. Their r²SCAN+rVV10 barriers and other energies differed by a mean 0.018 eV (under 2%), and by at most 0.05 eV but for two reaction energies (0.13 and 0.28 eV), whose searches probably found different products. The other 2 weren't compared. RPBE has no dispersion term, so can put a state that dispersion binds, as it does a large adsorbed molecule, far too high. The methods' agreement is therefore also counted without it. A value “on a cluster” is a hybrid's on the slab, corrected to the named method on a cluster that is cut from it, and so isn't independent of that hybrid's."], "agreement": {"margin": 0.03, "all methods but CCSD(T) on a cluster and RPBE and ωB97M-V on a cluster": {"on_each_pair's_order": {"agree": 35, "disagree": 0, "too_close_to_tell": 1}}, "all methods": {"on_each_pair's_order": {"agree": 35, "disagree": 0, "too_close_to_tell": 1}}, "HSE06-D3(BJ) against r²SCAN+rVV10": {"on_each_pair's_order": {"agree": 35, "disagree": 0, "too_close_to_tell": 1}, "mean_difference": 0.152, "mean_absolute_difference_as_percent_of_the_mean_size": 8.6}, "rev-vdW-DF2 against r²SCAN+rVV10": {"on_each_pair's_order": {"agree": 35, "disagree": 0, "too_close_to_tell": 1}, "mean_difference": -0.116, "mean_absolute_difference_as_percent_of_the_mean_size": 6.5}, "CCSD(T) on a cluster against r²SCAN+rVV10": {"on_each_pair's_order": {"agree": 35, "disagree": 0, "too_close_to_tell": 1}, "mean_difference": 0.232, "mean_absolute_difference_as_percent_of_the_mean_size": 13.1}, "RPBE against r²SCAN+rVV10": {"on_each_pair's_order": {"agree": 35, "disagree": 0, "too_close_to_tell": 1}, "mean_difference": 0.0256, "mean_absolute_difference_as_percent_of_the_mean_size": 8.3}, "ωB97M-V on a cluster against r²SCAN+rVV10": {"on_each_pair's_order": {"agree": 35, "disagree": 0, "too_close_to_tell": 1}, "mean_difference": 0.129, "mean_absolute_difference_as_percent_of_the_mean_size": 7.2}}}, {"quantity": "the largest rise on the whole way from the reactants to the products, any desorption included, in eV", "methods_and_checks": ["Plane-wave PAW DFT on slabs in VASP 6.6.1, with no zero-point terms. A learned potential proposed the structures, r²SCAN+rVV10 converged them, and any other method is a single point on those. Where 17 saddles from the same search were set against experiments, mostly for small molecules on silicon and metals, r²SCAN+rVV10's energy from the gas was off by 0.38 eV on average (70% of their mean size), and too low in 16. Against seven measured activation energies of eliminations from silanes, halodisilanes and germanes in the gas, r²SCAN+rVV10 with zero-point terms was off by 0.18 eV on average (8%), and missed our mark on the changes between like reactions (0.28 eV off, or about 100% of their mean size). On those molecules ωB97M-V (7%) and CCSD(T) (5%) met our marks. The highest step of one atom's removal didn't predict the measured activation energies of eight whole etches of Si and SiO₂, and missed our mark. Three of those, all by halogens or their atoms, had a stage for which no path to a stable product was found, and the other five were off by 0.8 eV on average (about 80%). These checks, and any counts of repeated searches, are from calculations in our DFT code, another code. The quickest 26 of 28 steps that were searched afresh in both codes had the same sort of outcome, though in one a search found only a part of the path. Their r²SCAN+rVV10 barriers and other energies differed by a mean 0.018 eV (under 2%), and by at most 0.05 eV but for two reaction energies (0.13 and 0.28 eV), whose searches probably found different products. The other 2 weren't compared. RPBE has no dispersion term, so can put a state that dispersion binds, as it does a large adsorbed molecule, far too high. The methods' agreement is therefore also counted without it. A value “on a cluster” is a hybrid's on the slab, corrected to the named method on a cluster that is cut from it, and so isn't independent of that hybrid's."], "agreement": {"margin": 0.03, "all methods but CCSD(T) on a cluster and RPBE and ωB97M-V on a cluster": {"on_each_pair's_order": {"agree": 35, "disagree": 0, "too_close_to_tell": 1}}, "all methods": {"on_each_pair's_order": {"agree": 33, "disagree": 2, "too_close_to_tell": 1}}, "HSE06-D3(BJ) against r²SCAN+rVV10": {"on_each_pair's_order": {"agree": 35, "disagree": 0, "too_close_to_tell": 1}, "mean_difference": 0.152, "mean_absolute_difference_as_percent_of_the_mean_size": 8.6}, "rev-vdW-DF2 against r²SCAN+rVV10": {"on_each_pair's_order": {"agree": 35, "disagree": 0, "too_close_to_tell": 1}, "mean_difference": -0.116, "mean_absolute_difference_as_percent_of_the_mean_size": 6.5}, "CCSD(T) on a cluster against r²SCAN+rVV10": {"on_each_pair's_order": {"agree": 35, "disagree": 0, "too_close_to_tell": 1}, "mean_difference": 0.232, "mean_absolute_difference_as_percent_of_the_mean_size": 13.1}, "RPBE against r²SCAN+rVV10": {"on_each_pair's_order": {"agree": 33, "disagree": 2, "too_close_to_tell": 1}, "mean_difference": 0.277, "mean_absolute_difference_as_percent_of_the_mean_size": 15.8}, "ωB97M-V on a cluster against r²SCAN+rVV10": {"on_each_pair's_order": {"agree": 35, "disagree": 0, "too_close_to_tell": 1}, "mean_difference": 0.129, "mean_absolute_difference_as_percent_of_the_mean_size": 7.2}}}, {"quantity": "the saddle's energy from the gas, in eV", "methods_and_checks": ["Plane-wave PAW DFT on slabs in VASP 6.6.1, with no zero-point terms. A learned potential proposed the structures, r²SCAN+rVV10 converged them, and any other method is a single point on those. Where 17 saddles from the same search were set against experiments, mostly for small molecules on silicon and metals, r²SCAN+rVV10's energy from the gas was off by 0.38 eV on average (70% of their mean size), and too low in 16. Against seven measured activation energies of eliminations from silanes, halodisilanes and germanes in the gas, r²SCAN+rVV10 with zero-point terms was off by 0.18 eV on average (8%), and missed our mark on the changes between like reactions (0.28 eV off, or about 100% of their mean size). On those molecules ωB97M-V (7%) and CCSD(T) (5%) met our marks. The highest step of one atom's removal didn't predict the measured activation energies of eight whole etches of Si and SiO₂, and missed our mark. Three of those, all by halogens or their atoms, had a stage for which no path to a stable product was found, and the other five were off by 0.8 eV on average (about 80%). These checks, and any counts of repeated searches, are from calculations in our DFT code, another code. The quickest 26 of 28 steps that were searched afresh in both codes had the same sort of outcome, though in one a search found only a part of the path. Their r²SCAN+rVV10 barriers and other energies differed by a mean 0.018 eV (under 2%), and by at most 0.05 eV but for two reaction energies (0.13 and 0.28 eV), whose searches probably found different products. The other 2 weren't compared. RPBE has no dispersion term, so can put a state that dispersion binds, as it does a large adsorbed molecule, far too high. The methods' agreement is therefore also counted without it. A value “on a cluster” is a hybrid's on the slab, corrected to the named method on a cluster that is cut from it, and so isn't independent of that hybrid's."]}, {"quantity": "the adsorption energy, in eV"}, {"quantity": "the reaction energy, in eV", "methods_and_checks": ["Plane-wave PAW DFT on slabs in VASP 6.6.1, with no zero-point terms. A learned potential proposed the structures, r²SCAN+rVV10 converged them, and any other method is a single point on those. Where 17 saddles from the same search were set against experiments, mostly for small molecules on silicon and metals, r²SCAN+rVV10's energy from the gas was off by 0.38 eV on average (70% of their mean size), and too low in 16. Against seven measured activation energies of eliminations from silanes, halodisilanes and germanes in the gas, r²SCAN+rVV10 with zero-point terms was off by 0.18 eV on average (8%), and missed our mark on the changes between like reactions (0.28 eV off, or about 100% of their mean size). On those molecules ωB97M-V (7%) and CCSD(T) (5%) met our marks. The highest step of one atom's removal didn't predict the measured activation energies of eight whole etches of Si and SiO₂, and missed our mark. Three of those, all by halogens or their atoms, had a stage for which no path to a stable product was found, and the other five were off by 0.8 eV on average (about 80%). These checks, and any counts of repeated searches, are from calculations in our DFT code, another code. The quickest 26 of 28 steps that were searched afresh in both codes had the same sort of outcome, though in one a search found only a part of the path. Their r²SCAN+rVV10 barriers and other energies differed by a mean 0.018 eV (under 2%), and by at most 0.05 eV but for two reaction energies (0.13 and 0.28 eV), whose searches probably found different products. The other 2 weren't compared. RPBE has no dispersion term, so can put a state that dispersion binds, as it does a large adsorbed molecule, far too high. The methods' agreement is therefore also counted without it. A value “on a cluster” is a hybrid's on the slab, corrected to the named method on a cluster that is cut from it, and so isn't independent of that hybrid's."], "agreement": {"margin": 0.03, "all methods but CCSD(T) on a cluster and RPBE and ωB97M-V on a cluster": {"on_each_pair's_order": {"agree": 27, "disagree": 3, "too_close_to_tell": 6}}, "all methods": {"on_each_pair's_order": {"agree": 23, "disagree": 9, "too_close_to_tell": 4}}, "HSE06-D3(BJ) against r²SCAN+rVV10": {"on_each_pair's_order": {"agree": 28, "disagree": 3, "too_close_to_tell": 5}, "mean_difference": 0.0256, "mean_absolute_difference_as_percent_of_the_mean_size": 4.2}, "rev-vdW-DF2 against r²SCAN+rVV10": {"on_each_pair's_order": {"agree": 31, "disagree": 0, "too_close_to_tell": 5}, "mean_difference": 0.0556, "mean_absolute_difference_as_percent_of_the_mean_size": 4.3}, "RPBE against r²SCAN+rVV10": {"on_each_pair's_order": {"agree": 24, "disagree": 8, "too_close_to_tell": 4}, "mean_difference": 0.329, "mean_absolute_difference_as_percent_of_the_mean_size": 24.3}, "CCSD(T) on a cluster against r²SCAN+rVV10": {"on_each_pair's_order": {"agree": 5, "disagree": 0, "too_close_to_tell": 1}, "mean_difference": 0.0325, "mean_absolute_difference_as_percent_of_the_mean_size": 3.2}, "ωB97M-V on a cluster against r²SCAN+rVV10": {"on_each_pair's_order": {"agree": 6, "disagree": 0}, "mean_difference": 0.0475, "mean_absolute_difference_as_percent_of_the_mean_size": 3.5}}}]}